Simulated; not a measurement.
{"formula": "YPS4", "space_group": "P2_1/c", "property": "electric field gradients and quadrupole couplings", "method": {"name": "r²SCAN+rVV10", "program": "dft", "known_error": "In our tests on 74 crystals, 83 quadrupole couplings of various elements lay typically 10% from the measured ones, and within 25% four times in five, though small ones can be far off."}, "notes": ["The gradients are for atoms at rest. Vzz is the tensor's principal value of largest size. A coupling is the size of eQVzz/h, for the isotope's tabulated quadrupole moment Q (Stone, IAEA, INDC(NDS)-0833, 2021). A site's number counts its element's sites in the structure's order.", "The remaining notes are on the crystal's structure and ground state.", "The gap in r²SCAN+rVV10 is typically 20 to 30% too narrow, by our tests."], "caution": "Some of these results are doubtful; see the notes after them.", "structure": {"cell": {"a": 8.265, "b": 6.468, "c": 12.674, "beta": 122.96}, "sites": [["Y", "4e", 0.063, 0.1798, 0.1662], ["P", "4e", 0.205, 0.2274, 0.4668], ["S", "4e", 0.0811, 0.7388, 0.5903], ["S", "4e", 0.2391, 0.5425, 0.8949], ["S", "4e", 0.2568, 0.0507, 0.8727], ["S", "4e", 0.3775, 0.2474, 0.6541]], "relaxed_in": "r²SCAN+rVV10", "starting_structure": "a calculated one from the Open Quantum Materials Database"}, "values": {"sites": {"Y": {"Vzz_1e21_V_per_m2": -2.62, "asymmetry": 0.84}, "P": {"Vzz_1e21_V_per_m2": -1.94, "asymmetry": 0.57}, "S1": {"Vzz_1e21_V_per_m2": 16.4, "asymmetry": 0.07, "Vzz_axis": "towards a neighbouring P", "isotope": "33S", "quadrupole_coupling_size_MHz": 27.5, "highest_NQR_line_MHz": 13.8}, "S2": {"Vzz_1e21_V_per_m2": 17.3, "asymmetry": 0.06, "Vzz_axis": "towards a neighbouring P", "isotope": "33S", "quadrupole_coupling_size_MHz": 29.1, "highest_NQR_line_MHz": 14.5}, "S3": {"Vzz_1e21_V_per_m2": 16.6, "asymmetry": 0.13, "Vzz_axis": "towards a neighbouring P", "isotope": "33S", "quadrupole_coupling_size_MHz": 27.9, "highest_NQR_line_MHz": 14.0}, "S4": {"Vzz_1e21_V_per_m2": 18.0, "asymmetry": 0.13, "Vzz_axis": "towards a neighbouring P", "isotope": "33S", "quadrupole_coupling_size_MHz": 30.2, "highest_NQR_line_MHz": 15.1}}}, "ground_state": {"method": "r²SCAN+rVV10", "program": "dft", "energy_above_hull_meV_per_atom": 11, "magnetic_order": "none"}, "notes_on_the_results": {"notes": ["By Löwdin's projections, S2's p orbital along the axis of Vzz holds 1.19 electrons, and the two across it 1.69 each on average; S3's p orbital along the axis of Vzz holds 1.20 electrons, and the two across it 1.68 each on average; S4's p orbital along the axis of Vzz holds 1.17 electrons, and the two across it 1.70 each on average. These counts move charge from anions to cations, so they compare only between sites with like neighbours, and to about 0.03 electron. In our tests such counts followed large changes of a gradient, but not always those of about 10%.", "Where the asymmetry is near 1, Vzz's sign and axis say little.", "The remaining notes are on the crystal's structure and ground state.", "The crystal lies 11 meV per atom above another structure of this formula, a measured one (COD 1536859) in space group I4_1/acd."]}, "run_times": {"this_property": ["r²SCAN+rVV10 single point with electric field gradients (24 atoms, 72 k-points): 17 s on 16 vCPUs (AMD EPYC).", "r²SCAN+rVV10 single point (24 atoms, 72 k-points): 21 s on 16 vCPUs (AMD EPYC).", "Together these used 10 vCPU-minutes."]}}